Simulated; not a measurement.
{"formula": "Rb2PbSn2Se4", "space_group": "C2/m", "property": "effective masses", "method": {"name": "r²SCAN+rVV10 without spin–orbit coupling or phonons, as the bare bands' conductivity masses, averaged over each edge's carriers at 300 K", "program": "The DFT code and BoltzTraP2 26.3.1", "known_error": "In our tests against HSE06 with spin–orbit coupling, r²SCAN's mean masses were 8% off for the electrons of 12 semiconductors and 13% off for the holes of nine, which were mostly too light."}, "notes": ["A carrier's mass is the harmonic mean over directions.", "The distance to the next band is the least at one k-point, among the states within 0.1 eV of the edge.", "Spin–orbit coupling on its heavy atoms can change the masses markedly.", "Coordinates of k are in the reciprocal axes of the conventional cell."], "caution": "The crystal's structure or ground state is in some doubt; see the notes after the results.", "structure": {"cell": {"a": 17.75, "b": 4.182, "c": 8.802, "beta": 118.62}, "sites": [["Rb", "4i", 0.1138, 0, 0.5357], ["Pb", "2a", 0, 0, 0], ["Sn", "4i", 0.3004, 0, 0.9449], ["Se", "4i", 0.192, 0, 0.2558], ["Se", "4i", 0.4567, 0, 0.2097]], "relaxed_in": "r²SCAN+rVV10", "starting_structure": "a calculated one from the Alexandria database"}, "values": {"electron_mass_mₑ": 0.38, "electron_masses_by_direction_mₑ": {"along b": 0.22, "at 10° from the normal to the bc plane": 0.46, "at 10° from c": 0.86}, "electron_density_of_states_mass_mₑ": 0.75, "effective_density_of_conduction_states_at_300_K_per_cm3": 1.6e+19, "conduction_bottom_at": "near k = (0.35, 0, −0.01)", "distance_to_the_next_conduction_band_eV": 0.44, "hole_mass_mₑ": 0.51, "hole_masses_by_direction_mₑ": {"along b": 0.2, "at 7° from a": 1.2, "at 7° from the normal to the ab plane": 8.3}, "hole_density_of_states_mass_mₑ": 2.6, "effective_density_of_valence_states_at_300_K_per_cm3": 1.1e+20, "valence_top_at": "near k = (0.01, 0.13, −0.49)", "distance_to_the_next_valence_band_eV": 0.85}, "ground_state": {"method": "r²SCAN+rVV10", "program": "dft", "energy_above_hull_meV_per_atom": 25, "magnetic_order": "none"}, "notes_on_the_results": {"notes": ["The remaining notes are on the crystal's structure and ground state.", "Spin–orbit coupling narrows the gap in r²SCAN+rVV10 little, if at all. In our tests on such compounds of Pb, Bi or Po, that gap was typically 20 to 30% narrower than HSE06's, which may itself be too wide."]}, "run_times": {"this_property": ["r²SCAN+rVV10 single point with band energies, 6 runs (9 atoms, 40 k-points): from 7 s (bands at 62 k-points) to 27 s (bands at 320 k-points) on 16 vCPUs, summing to 82 s.", "r²SCAN+rVV10 single point with band energies (9 atoms, 40 k-points, bands at 2 k-points): 13 s on 4 vCPUs (Intel Xeon).", "BoltzTraP2, band interpolation and Boltzmann transport (9 atoms, 3 bands, 576 irreducible k-points): 36 s on 4 vCPUs (AMD EPYC).", "Together these used 25 vCPU-minutes."]}}